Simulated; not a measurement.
{"fragment": "O", "formula": "O", "covered_by": "(CH3)3CN*, 5 in the cell, or 3.0 a nm²", "face": "Mo(321)", "about": "Part of a network of reactions for the thermal atomic layer deposition of Mo on itself. The slab was cut from the crystal at rev-vdW-DF2's lattice (a = 3.149 Å), and is 8.2 Å thick, with its lowest 45% of atoms held. It has narrow (110) terraces, between close-packed steps. In rev-vdW-DF2's tests of this slab with Cl, CO and an adatom, a finer k-mesh than the energies' moved an energy of adsorption by up to 0.02 eV (0.9%), a wider cell (where the site was the same) by 0.010 eV (0.5%), and more held layers by 0.007 eV (0.4%), where the percentages are of those energies' mean size.", "method": "Plane-wave PAW DFT in our DFT code. rev-vdW-DF2 made the structures and vibrations, from starts that learned potentials proposed, and r²SCAN+rVV10, optB88-vdW and RPBE are single points on those structures. optB88-vdW is close kin to rev-vdW-DF2, so their agreement shows little. RPBE has no dispersion, so it binds large fragments too weakly, to the slab and to each other. A star marks what is adsorbed. Energies are electronic, with no zero-point energy unless they say so. PET-MAD ran with D3 dispersion. The slab is Mo99, with its lowest 45 atoms held, in a cell of 1.67 nm² by 25 Å, with a dipole correction. Its k-mesh is 2×2 shifted for structures and 2×2 shifted for energies, which are extrapolated from a Gaussian smearing of 0.2 eV. Each energy had a search for lower electronic states. rev-vdW-DF2's also tested for a magnet, and the other methods have spin only where it found one. In a bond or a structure the slab's atoms are marked (s) and the layer's (l), and z is from the slab's highest atom under the layer alone. Atoms count as bonded within 1.22 times the sum of their covalent radii plus 0.1 Å, and hollows of different stacking aren't told apart. Wavenumbers are with the slab held still, so by the reduced mass the stretch of a bond to one of its atoms is too low, by up to about half where that atom is much the lighter. The layer is held still too, so the stretch of a heavy atom's bond to one of its light atoms can be several times too low. The layer's copies are spectators, and whatever the equation names is added to them. Every structure has that same count, which stay whole on the slab but are arranged anew, and its energy is taken against the layer alone, as its own search arranged it, which needn't be the lowest way. What is added can squeeze the spectators into the rest of a small cell, which can cost more than on a wide face at this coverage. Only a metal atom that is added, bare or in a complex, may bond to spectators, and not if one of its ligands is their like. Any other bond to one counts as another species, and so as another step. Whether such a layer would form, or last at a process's temperature, isn't tested here.", "the_layer_alone_in_rev-vdW-DF2": {"copies_by_their_bonds": {"N to 3 Mo": 4, "N to 2 Mo": 1}}, "known_errors": ["Against 9 binding energies of H, O and small molecules on Ru, Rh and Ir, derived from measurements, the mean absolute error was 0.33 eV (29% of the mean size) in rev-vdW-DF2, 0.49 (43%) in r²SCAN+rVV10, 0.33 (29%) in optB88-vdW and 0.29 (25%) in RPBE. In rev-vdW-DF2, all of them were too strong. RPBE's error is mostly that of NH₃ and two alkanes, which it binds too weakly or not at all. In rev-vdW-DF2, 7 differences between them of over 0.2 eV (0.61 on average) were 25% off, and 100% had the right sign. So rev-vdW-DF2 missed our pass mark (0.2 eV and 25%, with differences under 50% off and 85% right in sign). Trends between faces are barely tested. No measured case had a halogen, a precursor or a large ligand, or was on Mo or a compound.", "That check is of clean faces. Among spectators only two values were checked, water's binding among O on Ru and CO's barrier to burning among O on Rh (with 0.44 of a layer, against the measured 0.5), and the mean absolute error was 0.18 eV (20% of the mean size) in rev-vdW-DF2, 0.33 (37%) in r²SCAN+rVV10, 0.18 (21%) in optB88-vdW and 0.27 (30%) in RPBE. These are too few for a pass.", "A lower arrangement may exist. A fragment that is no step's reactant has seldom had such a start.", "Of 161 random states and tops on covered faces, a search twice as long from another seed found one lower by over 0.1 eV for 29 (18%), by 1.12 eV at most, and only a higher one for 25. It found one for 1 of the 2 that had none.", "In 14 random cases with no spin in the narrower cells, VASP's r²SCAN+rVV10 gave the saddles' heights over their two ends within 0.008 eV of this program's on average (1.0% of their mean size), and 0.04 eV at worst."], "search": "The learned potential PET-MAD relaxed 65 starts, and then 32 changes to the lowest. Some were set aside, as a spectator broke up (5 starts); it bonded to a spectator (2 starts). Another learned potential relaxed the lowest again. DFT relaxed 4 of the proposed structures.", "reaction": "H2O(g) → O* + H2(g)", "its_energy_eV": {"covered": {"rev-vdW-DF2": -1.8, "r²SCAN+rVV10": -1.87, "optB88-vdW": -1.88, "RPBE": -1.27, "range": "0.61 eV, 36% of their mean size (0.08 eV without RPBE)", "signs": "agree"}, "clean": {"rev-vdW-DF2": -1.82, "r²SCAN+rVV10": -1.94, "optB88-vdW": -1.89, "RPBE": -1.43}}, "rise_from_the_clean_face_eV": {"rev-vdW-DF2": 0.02, "r²SCAN+rVV10": 0.08, "optB88-vdW": 0.01, "RPBE": 0.15, "range": "0.14 eV, of values near zero (0.07 eV without RPBE)", "signs": "too near zero to tell"}, "in_rev-vdW-DF2": {"bonded": "O to 3 Mo", "bonded_on_the_clean_face": "O to 3 Mo", "bonds_to_the_slab_Å": {"O1–Mo(s)": [1.97, 1.99, 2.11]}, "bader_charge_e": -1.09, "work_function_eV": {"the_layer_alone": 3.45, "with_it": 3.4}, "wavenumbers_cm-1": "327 448 521", "to_the_nearest_spectators_Å": ["O1–H(l) 2.77", "O1–H(l) 3.25", "O1–N(l) 3.78"], "structure_Å": "O1 0.00 0.00 0.46; Mo(s) -0.56 0.55 -1.50; Mo(s) -0.44 -1.88 -0.02; Mo(s) 1.89 -0.29 -0.02; H(l) 0.08 -1.72 2.62; H(l) -2.96 0.48 1.71; N(l) 3.69 -0.68 0.91"}, "notes": ["Some of the clean face's values are from a cell of another width."], "run_times": ["a search for a fragment's layers with the learned potential PET-MAD (225 atoms): 6,111 s on 16 vCPUs (AMD EPYC).", "anneals by molecular dynamics, and relaxations with a learned potential, and not DFT (169 atoms): 160 s on one shared H100.", "relaxations with a learned potential, and not DFT, 2 runs (169 to 170 atoms): 2 s each on one shared H100.", "rev-vdW-DF2 relaxation of a slab in our DFT code, 9 runs (169 to 170 atoms): 235 to 605 s each on 16 vCPUs (AMD EPYC, Intel Xeon).", "rev-vdW-DF2 single point on a slab in our DFT code, with a search for lower electronic states, 5 runs (169 to 170 atoms): 108 to 1,796 s each on 16 vCPUs (Intel Xeon).", "a search for a fragment's poses with the learned potential PET-MAD (100 atoms): 98 s on 16 vCPUs (Intel Xeon).", "a search for a fragment's poses among spectators with the learned potential PET-MAD (170 atoms): 2,094 s on 16 vCPUs (Intel Xeon).", "r²SCAN+rVV10 single point on a slab in our DFT code, with a search for lower electronic states, 2 runs (169 to 170 atoms): 246 to 496 s each on 16 vCPUs (AMD EPYC, Intel Xeon).", "optB88-vdW single point on a slab in our DFT code, with a search for lower electronic states, 2 runs (169 to 170 atoms): 104 to 121 s each on 16 vCPUs (Intel Xeon).", "RPBE single point on a slab in our DFT code, with a search for lower electronic states, 2 runs (169 to 170 atoms): 79 to 109 s each on 16 vCPUs (AMD EPYC, Intel Xeon).", "rev-vdW-DF2 force constants of an adsorbate by finite differences in our DFT code (170 atoms): 267 s on 16 vCPUs (AMD EPYC)."]}